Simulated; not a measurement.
{"formula": "Hf2RuSi2", "space_group": "Immm", "property": "Mössbauer parameters", "of": {"nucleus": "99Ru"}, "method": {"name": "r²SCAN", "program": "dft", "known_error": "In our tests its isomer shifts missed 11 measured ones by 0.06 mm/s on average, of a range of 1.9."}, "notes": ["The parameters are for atoms at rest. Velocities are for the γ ray of 89.4 keV. The coupling is eQVzz, for the excited level's tabulated quadrupole moment Q of +231 mb (Stone, IAEA, INDC(NDS)-0833, 2021).", "The isomer shift is against Ru metal, from the density at the nucleus by a straight line that is fitted to the measured shifts of 11 sites. Four of those are complex ions, which we calculated in salts of our own choice. We haven't compared this nucleus's calculated couplings with measured ones.", "Spin–orbit coupling is left out, which can move the gradients at and beside Hf. In our tests it moved some heavy elements' by next to nothing, and Bi's in Bi₂Se₃ by over half."], "caution": "The crystal's structure or ground state is in some doubt; see the notes after the results.", "structure": {"cell": {"a": 3.818, "b": 5.228, "c": 8.121}, "sites": [["Hf", "4i", 0, 0, 0.2934], ["Ru", "2b", 0, 0.5, 0.5], ["Si", "4g", 0, 0.2722, 0]], "relaxed_in": "r²SCAN", "starting_structure": "a calculated one from the Alexandria database"}, "values": {"sites": {"Ru": {"isomer_shift_mm_per_s": -0.19, "quadrupole_coupling_mm_per_s": 0.25, "Vzz_1e21_V_per_m2": 3.18, "asymmetry": 0.58, "Vzz_axis": "along b"}}}, "ground_state": {"method": "r²SCAN", "program": "dft", "energy_above_hull_meV_per_atom": 38, "magnetic_order": "none"}, "notes_on_the_results": {"notes": ["By Löwdin's projections, Ru's d orbitals hold 7.44 electrons, and dxy + dx²−y² − (dxz + dyz)/2 − dz² is +0.08, with z along the axis of Vzz. These counts move charge from anions to cations, so they compare only between sites with like neighbours, and to about 0.03 electron. A positive imbalance makes Vzz more positive, but uneven p orbitals, which aren't counted, often outweigh it.", "The remaining notes are on the crystal's structure and ground state.", "Another structure of this formula, one from OQMD in space group P4/mbm, lies 23 meV per atom below the crystal."]}, "run_times": {"this_property": ["r²SCAN single point with electric field gradients (5 atoms, 5,400 k-points): 27 s on 16 vCPUs (Intel Xeon).", "r²SCAN single point with electric field gradients (5 atoms, 2,304 k-points): 34 s on 4 vCPUs (Intel Xeon).", "r²SCAN single point (5 atoms, 1,080 k-points): 19 s on 4 vCPUs (AMD EPYC).", "Together these used 11 vCPU-minutes."]}}